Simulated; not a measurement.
{"formula": "Y3Co2Si4", "space_group": "C2/m", "property": "Bader charges", "method": {"name": "r²SCAN, with Bader's analysis of the density", "program": "our DFT code", "known_error": "In our tests on over 100 crystals, our DFT code's and VASP's mean charges of an element differed by 0.01 e in the median, and by about 0.3 e at most, in perchlorates, where our DFT code's match a calculation with all the electrons."}, "notes": ["Sites are numbered by element in the order of the structure's list, and are given only where an element's atoms differ by 0.05 e or more.", "A Bader charge is not an oxidation state: in a salt it's usually smaller, and in an alloy it also counts how the atoms share the space.", "Our own script averages the atoms' charges, and gives any maximum of the density on a bond between two like atoms of a non-metal or metalloid to those atoms.", "Electrons between the atoms, as in an electride, count as an atom's unless the density has a maximum there.", "The remaining notes are on the crystal's structure and ground state.", "r²SCAN puts the magnetic metals Cr, Fe and Co too low in energy beside many of their compounds, so one that has been made can seem unstable, most of all where that element is among its competing phases.", "r²SCAN can give a metal moments that are too large, or that the real one lacks, and can choose the wrong order."], "structure": {"cell": {"a": 10.535, "b": 4.028, "c": 7.853, "beta": 107.06}, "sites": [["Y", "2a", 0, 0, 0], ["Y", "4i", 0.3828, 0, 0.308], ["Co", "4i", 0.3079, 0, 0.6352], ["Si", "4i", 0.1072, 0, 0.4043], ["Si", "4i", 0.2813, 0, 0.9209]], "relaxed_in": "r²SCAN", "starting_structure": "a calculated one from the Alexandria database"}, "values": {"mean_charges_e": {"Y": 1.61, "Co": -0.7, "Si": -0.86}, "charges_of_unlike_sites_e": {"Si1": -0.67, "Si2": -1.04}, "mean_basin_volumes_Å3": {"Y": 15.2, "Co": 15.2, "Si": 20.8}}, "ground_state": {"method": "r²SCAN", "program": "our DFT code", "energy_above_hull_meV_per_atom": 76, "magnetic_order": "antiferromagnetic"}, "run_times": {"this_property": ["Our DFT code, r²SCAN single point with Bader charges (18 atoms, 288 k-points, spin-polarised): 2.0 min on 16 vCPUs (AMD EPYC)."]}}